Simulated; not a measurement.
{"formula": "Sr2PdAg3In4", "space_group": "P-4m2", "property": "optical response and colour of a metal", "method": {"name": "r²SCAN", "program": "dft", "known_error": "In our tests on 21 metals, its reflectance near 633 nm missed the measured one by 4 percentage points in the median, but by 19 to 28 in copper, TiN and AuAl₂, and in an earlier test by 38 in VN."}, "notes": ["The spectrum is that of independent particles, without local fields or spin–orbit coupling. The free electrons' damping isn't calculated, but taken as 0.1 eV. The transitions between bands are smeared by 0.1 eV, and their lifetimes, which would smooth peaks and dips, are left out.", "A reflectance is a flat surface's at normal incidence, and the colour is that of its mirror reflection in daylight. They and ε are means over polarisations. The film is free-standing and has that mean ε, and the sunlight is AM1.5G. The sphere is far smaller than the wavelength, and a value for a range is a mean over photon energy.", "r²SCAN puts the filled d bands of Ag too high, so any transitions from them begin too low, in a true metal by some tenths of an eV.", "The lowest plasmon is taken as the first energy at which ε₁ rises through zero with an ε₂ under 2, or under 5 if that zero is sharp. The strongest peak of energy loss can lie far higher. Over 8 eV ε₁ often grazes zero, so the plasmon can be many eV wide, and another zero could have counted. Its energy hasn't been tested against measurement."], "values": {"unscreened_plasma_energy_of_free_electrons_eV": 5.2, "least_unscreened_plasma_energy_over_polarisations_eV": 3.7, "polarisation_of_plasmon_and_onset": "across c", "lowest_plasmon_eV": 9.63, "interband_onset_eV": null, "reflectance_percent": {"450 nm": 58, "550 nm": 75, "633 nm": 77, "650 nm": 77}, "permittivity_at_633_nm": {"ε1": -15, "ε2": 10}, "interband_ε2": {"0.5 eV": 71, "0.75 eV": 48, "1 eV": 33, "1.25 eV": 28, "1.5 eV": 22, "2 eV": 9.3, "3 eV": 4.5, "5 eV": 4.0}, "plasmonic_quality_−ε1/ε2_at_633_nm": 1.5, "colour_CIELAB": {"L*": 89, "a*": -4, "b*": 13, "C*": 13}, "sunlight_absorbed_by_an_opaque_piece_percent": 27, "daylight_through_a_10_nm_film_percent": 41, "width_of_hyperbolic_range_eV": 0.0, "absorption_of_a_small_sphere_in_water_um2_per_um3": {"400 to 700 nm": 34, "700 to 1350 nm": 3.6}, "mean_interband_ε2_from_800_to_2500_nm": 38}, "structure": {"cell": {"a": 4.684, "c": 11.409}, "sites": [["Sr", "2g", 0, 0.5, 0.2419], ["Pd", "1a", 0, 0, 0], ["Ag", "1b", 0.5, 0.5, 0], ["Ag", "2g", 0, 0.5, 0.6415], ["In", "1c", 0.5, 0.5, 0.5], ["In", "1d", 0, 0, 0.5], ["In", "2g", 0, 0.5, 0.882]], "relaxed_in": "r²SCAN", "starting_structure": "a calculated one from the Alexandria database"}, "ground_state": {"method": "r²SCAN", "program": "dft", "energy_above_hull_meV_per_atom": 53, "magnetic_order": "none"}, "notes_on_the_results": {"notes": ["The free electrons' plasma energy is 5.20 eV (5.8 across c and 3.7 along c). The plasmon is given for light polarised across c, where the crystal conducts best. With the transitions between bands, the lowest plasmon lies at 9.63 eV, where that polarisation's ε₁ rises through zero and ε₂, with the free electrons' part, is 1.1.", "Up to 8 eV, the mean ε₂ of the transitions between bands has a local peak of 6.7 at 4.0 eV. For light polarised across c, the ε₂ of the transitions between bands is already over 1 at 0.3 eV, the lowest energy that is looked at, so no onset is given. A clear window, in which it stays under 1 just above the plasmon, is looked for only where the plasmon lies under 5 eV.", "At 633 nm, depending on the polarisation, it reflects 78% across c and 75% along c, a contrast of 2 points by the unrounded values.", "Between 0.5 and 5 eV, a small sphere of it in water absorbs with its most prominent peak at 3.20 eV, where its cross-section for each volume is 70 μm² per μm³ and ε is −3.2 + 3.9i for the polarisation that absorbs most. By 5 eV that cross-section has risen further, to 102. The sphere's plasmon needs ε₁ near −3.5 and a small ε₂.", "From 2.97 eV to 3.95 eV, ε₁ is negative for one polarisation and positive for another. But to count as hyperbolic it has to be larger in size than ε₂ in both, and no such range is 0.05 eV wide. Within that stretch it comes nearest at 3.28 eV, where ε is −2.6 + 3.9i across c and 1.3 + 6.3i along c."]}, "run_times": {"this_property": ["r²SCAN single point with independent-particle optics (10 atoms, 256 k-points, 128-point k-mesh for the optics, 163 bands, k·p interpolation between the k-points): 2.4 min on 4 vCPUs (AMD EPYC)."]}}